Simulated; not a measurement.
{"material": "In₀.₉₃₇₅Ga₀.₀₆₂₅As₀.₈₇₅Sb₀.₁₂₅/Hg₀.₃₁₂₅Cd₀.₅₆₂₅Mg₀.₁₂₅Se on InP₀.₅Sb₀.₅(110)", "family": "junctions between semiconductors of different families", "design": {"substrate": "InP0.5Sb0.5", "face": "110", "first": "In0.9375Ga0.0625As0.875Sb0.125", "second": "Hg0.3125Cd0.5625Mg0.125Se"}, "junction": "In₀.₉₃₇₅Ga₀.₀₆₂₅As₀.₈₇₅Sb₀.₁₂₅/Hg₀.₃₁₂₅Cd₀.₅₆₂₅Mg₀.₁₂₅Se on InP₀.₅Sb₀.₅(110)", "substrate": "InP0.5Sb0.5", "face": "110", "method": "VASP. Each layer is strained to the substrate's lattice and relaxed in r²SCAN+rVV10. Its band edges are HSE06's, plus the shift that spin–orbit coupling gives the valence edge in r²SCAN. A superlattice of the two, relaxed in r²SCAN, lines them up. An alloy's conduction edge is the centre of its lowest unfolded valley. Its valence edge comes from the centre of its cell's three top levels, split again by the standard three-band formula, with its parents' calculated splitting under this strain and the cell's own strength of spin–orbit coupling.", "check_against_measurements": {"summary": "Against 14 measured junctions between families, the barrier for holes missed by 0.38 eV on average and by up to 0.75. Ten have germanium or its tin alloy as one side, six of them from one laboratory, and all ten steps came out too large in size. Only two join a III–V to a II–VI, and both came out about 0.2 eV too small. The other two, with silicon and copper chloride, came out 0.6 eV too small, and silicon-rich layers were left out of these rules after that was seen. Ten were measured on (001), where the offset depends on the interface's make-up, and all were calculated on (110). Barriers for electrons missed by 0.34 on average, their changes were no better than predicting none, and the gaps weren't scored.", "properties": {"barrier for holes": {"bar": "missed, with values 0.38 eV off on average against a bar of 0.34, though its error in a change is 0.17 where predicting no change has 0.49", "least_change_taken_as_resolved": "0.65 eV"}}, "failed": {"barrier for electrons": "an error in a change of 0.34 eV, against a bar of 0.17 and 0.33 for predicting no change"}}, "limits": "The atoms are at rest and the interfaces abrupt. Each layer is taken as coherent and uniform, whether or not it could be grown so. This method's gaps are mostly too small, by up to about 0.3 eV in cubic III–V compounds, 0.5 in cubic II–VI ones and 0.9 in ZnO, so it can close a narrow gap that is really open. Real interfaces between families mix and dope each other, which is left out. Against the centre of the top levels in cells of 256 atoms, in r²SCAN without spin–orbit coupling, an alloy's valence edge was mostly within 0.04 eV, but up to 0.12 too low in alloys of very unlike anions, whose highest, partly localised level lay up to 0.18 above it. The small cell also mixes the valleys, so the conduction edge can lie 0.3 eV above the cell's lowest level, and is then uncertain by about 0.1. A layer has next to no gap, so its conduction edge is in doubt.", "definition": "A barrier is the step in energy that a carrier meets in passing from the first layer into the second, as the mean of the superlattice's two interfaces. For electrons it is the second layer's conduction edge less the first's, and for holes the first layer's valence edge less the second's.", "barriers_eV": {"HSE06": {"electrons": 0.166, "holes": 0.751}, "HSE06 with spin–orbit coupling": {"electrons": 0.166, "holes": 0.771}}, "alignment_as_calculated": "of no ordinary type, since a layer has next to no gap", "first_layer": {"material": "In0.9375Ga0.0625As0.875Sb0.125", "cell": "one special quasirandom structure of 32 atoms", "unstrained_a_by_Vegards_law_A": 6.114, "mean_strain_in_plane_percent": 1.5, "strain_along_growth_axis_percent": -0.95, "mean_tensile_stress_in_plane_GPa": 1.7, "mean_bond_lengths_A": {"Ga–As": 2.521, "In–As": 2.66, "In–Sb": 2.786}, "band_gap_eV": {"HSE06": 0.056, "HSE06 with spin–orbit coupling": -0.032}, "HSE06_valleys_above_conduction_edge_eV": {"Γ": [0.0], "L": [1.09, 1.11, 1.32, 1.32], "X": [1.88, 1.88, 1.83], "Δ": [1.92, 1.92, 1.9]}, "splitting_of_top_two_valence_bands_from_its_parents_under_this_strain_eV": 0.121, "small_cells_own_highest_level_above_the_valence_edge_eV": 0.021, "structure_before_relaxing": {"cell_A": [[8.777, 0.0, 0.0], [0.0, 12.412, 0.0], [0.0, 0.0, 8.569]], "symbols": ["In", "As", "In", "As", "In", "As", "In", "As", "In", "As", "In", "As", "Ga", "As", "In", "As", "In", "As", "In", "As", "In", "As", "In", "As", "In", "Sb", "In", "Sb", "In", "As", "In", "As"], "positions_A": [[0.0, 0.0, 1.071], [0.0, 1.552, 3.214], [2.194, 3.103, 3.214], [2.194, 4.654, 1.071], [0.0, 0.0, 5.356], [0.0, 1.552, 7.498], [2.194, 3.103, 7.498], [2.194, 4.654, 5.356], [0.0, 6.206, 1.071], [0.0, 7.758, 3.214], [2.194, 9.309, 3.214], [2.194, 10.86, 1.071], [0.0, 6.206, 5.356], [0.0, 7.758, 7.498], [2.194, 9.309, 7.498], [2.194, 10.86, 5.356], [4.388, 0.0, 1.071], [4.388, 1.552, 3.214], [6.582, 3.103, 3.214], [6.582, 4.654, 1.071], [4.388, 0.0, 5.356], [4.388, 1.552, 7.498], [6.582, 3.103, 7.498], [6.582, 4.654, 5.356], [4.388, 6.206, 1.071], [4.388, 7.758, 3.214], [6.582, 9.309, 3.214], [6.582, 10.86, 1.071], [4.388, 6.206, 5.356], [4.388, 7.758, 7.498], [6.582, 9.309, 7.498], [6.582, 10.86, 5.356]]}, "structure_after_relaxing": {"cell_A": [[8.777, 0.0, 0.0], [0.0, 12.412, 0.0], [0.0, 0.0, 8.564]], "symbols": ["In", "As", "In", "As", "In", "As", "In", "As", "In", "As", "In", "As", "Ga", "As", "In", "As", "In", "As", "In", "As", "In", "As", "In", "As", "In", "Sb", "In", "Sb", "In", "As", "In", "As"], "positions_A": [[0.085, 0.087, 1.059], [0.014, 1.591, 3.232], [2.174, 3.142, 3.246], [2.178, 4.639, 1.055], [0.0, 0.01, 5.366], [0.014, 1.59, 7.473], [2.162, 3.12, 7.457], [2.077, 4.73, 5.366], [0.0, 6.185, 1.068], [0.026, 7.649, 3.324], [2.086, 9.353, 3.23], [2.168, 10.872, 1.05], [0.018, 6.18, 5.362], [0.017, 7.653, 7.386], [2.17, 9.27, 7.469], [2.178, 10.899, 5.371], [4.3, 0.074, 1.072], [4.373, 1.621, 3.242], [6.602, 3.122, 3.233], [6.6, 4.639, 1.055], [4.384, -0.002, 5.352], [4.373, 1.618, 7.463], [6.614, 3.1, 7.471], [6.7, 4.728, 5.366], [4.389, 6.11, 0.981], [4.372, 7.75, 3.219], [6.702, 9.265, 3.325], [6.605, 10.868, 1.055], [4.376, 6.089, 5.431], [4.367, 7.738, 7.474], [6.6, 9.182, 7.392], [6.595, 10.898, 5.38]]}}, "second_layer": {"material": "Hg0.3125Cd0.5625Mg0.125Se", "cell": "one special quasirandom structure of 32 atoms", "unstrained_a_by_Vegards_law_A": 6.107, "mean_strain_in_plane_percent": 1.62, "strain_along_growth_axis_percent": -1.71, "mean_tensile_stress_in_plane_GPa": 1.2, "mean_bond_lengths_A": {"Cd–Se": 2.662, "Hg–Se": 2.68, "Mg–Se": 2.593}, "band_gap_eV": {"HSE06": 0.974, "HSE06 with spin–orbit coupling": 0.906}, "HSE06_valleys_above_conduction_edge_eV": {"Γ": [0.0], "L": [1.74, 1.72, 1.95, 1.95], "X": [2.77, 2.77, 2.72], "Δ": [2.86, 2.87, 2.8]}, "splitting_of_top_two_valence_bands_from_its_parents_under_this_strain_eV": 0.102, "small_cells_own_highest_level_above_the_valence_edge_eV": 0.004, "structure_before_relaxing": {"cell_A": [[8.777, 0.0, 0.0], [0.0, 12.412, 0.0], [0.0, 0.0, 8.554]], "symbols": ["Hg", "Se", "Cd", "Se", "Cd", "Se", "Hg", "Se", "Cd", "Se", "Hg", "Se", "Cd", "Se", "Mg", "Se", "Hg", "Se", "Cd", "Se", "Hg", "Se", "Cd", "Se", "Mg", "Se", "Cd", "Se", "Cd", "Se", "Cd", "Se"], "positions_A": [[0.0, 0.0, 1.069], [0.0, 1.552, 3.208], [2.194, 3.103, 3.208], [2.194, 4.654, 1.069], [0.0, 0.0, 5.346], [0.0, 1.552, 7.484], [2.194, 3.103, 7.484], [2.194, 4.654, 5.346], [0.0, 6.206, 1.069], [0.0, 7.758, 3.208], [2.194, 9.309, 3.208], [2.194, 10.86, 1.069], [0.0, 6.206, 5.346], [0.0, 7.758, 7.484], [2.194, 9.309, 7.484], [2.194, 10.86, 5.346], [4.388, 0.0, 1.069], [4.388, 1.552, 3.208], [6.582, 3.103, 3.208], [6.582, 4.654, 1.069], [4.388, 0.0, 5.346], [4.388, 1.552, 7.484], [6.582, 3.103, 7.484], [6.582, 4.654, 5.346], [4.388, 6.206, 1.069], [4.388, 7.758, 3.208], [6.582, 9.309, 3.208], [6.582, 10.86, 1.069], [4.388, 6.206, 5.346], [4.388, 7.758, 7.484], [6.582, 9.309, 7.484], [6.582, 10.86, 5.346]]}, "structure_after_relaxing": {"cell_A": [[8.777, 0.0, 0.0], [0.0, 12.412, 0.0], [0.0, 0.0, 8.489]], "symbols": ["Hg", "Se", "Cd", "Se", "Cd", "Se", "Hg", "Se", "Cd", "Se", "Hg", "Se", "Cd", "Se", "Mg", "Se", "Hg", "Se", "Cd", "Se", "Hg", "Se", "Cd", "Se", "Mg", "Se", "Cd", "Se", "Cd", "Se", "Cd", "Se"], "positions_A": [[0.009, -0.038, 1.055], [-0.002, 1.586, 3.19], [2.191, 3.093, 3.168], [2.239, 4.742, 1.082], [0.01, -0.033, 5.302], [-0.01, 1.587, 7.415], [2.194, 3.112, 7.441], [2.193, 4.7, 5.286], [-0.002, 6.188, 1.044], [-0.023, 7.762, 3.184], [2.202, 9.266, 3.177], [2.195, 10.821, 0.996], [-0.002, 6.2, 5.327], [0.057, 7.821, 7.431], [2.221, 9.264, 7.415], [2.183, 10.829, 5.358], [4.377, -0.042, 1.061], [4.387, 1.589, 3.183], [6.581, 3.107, 3.172], [6.534, 4.734, 1.059], [4.38, -0.042, 5.308], [4.397, 1.591, 7.431], [6.583, 3.108, 7.445], [6.581, 4.691, 5.312], [4.387, 6.202, 1.045], [4.403, 7.72, 3.138], [6.565, 9.272, 3.19], [6.581, 10.851, 1.062], [4.388, 6.207, 5.323], [4.347, 7.774, 7.479], [6.578, 9.251, 7.431], [6.596, 10.857, 5.313]]}}, "superlattice_before_relaxing": {"cell_A": [[8.777, 0.0, 0.0], [0.0, 12.412, 0.0], [0.0, 0.0, 34.106]], "symbols": ["In", "As", "In", "As", "In", "As", "In", "As", "In", "As", "In", "As", "Ga", "As", "In", "As", "In", "As", "In", "As", "In", "As", "In", "As", "In", "Sb", "In", "Sb", "In", "As", "In", "As", "In", "As", "In", "As", "In", "As", "In", "As", "In", "As", "In", "As", "Ga", "As", "In", "As", "In", "As", "In", "As", "In", "As", "In", "As", "In", "Sb", "In", "Sb", "In", "As", "In", "As", "Hg", "Se", "Cd", "Se", "Cd", "Se", "Hg", "Se", "Cd", "Se", "Hg", "Se", "Cd", "Se", "Mg", "Se", "Hg", "Se", "Cd", "Se", "Hg", "Se", "Cd", "Se", "Mg", "Se", "Cd", "Se", "Cd", "Se", "Cd", "Se", "Hg", "Se", "Cd", "Se", "Cd", "Se", "Hg", "Se", "Cd", "Se", "Hg", "Se", "Cd", "Se", "Mg", "Se", "Hg", "Se", "Cd", "Se", "Hg", "Se", "Cd", "Se", "Mg", "Se", "Cd", "Se", "Cd", "Se", "Cd", "Se"], "positions_A": [[0.085, 0.087, 1.059], [0.014, 1.591, 3.232], [2.174, 3.142, 3.246], [2.178, 4.639, 1.055], [0.0, 0.01, 5.366], [0.014, 1.59, 7.473], [2.162, 3.12, 7.457], [2.077, 4.73, 5.366], [0.0, 6.185, 1.068], [0.026, 7.649, 3.324], [2.086, 9.353, 3.23], [2.168, 10.872, 1.05], [0.018, 6.18, 5.362], [0.017, 7.653, 7.386], [2.17, 9.27, 7.469], [2.178, 10.899, 5.371], [4.3, 0.074, 1.072], [4.373, 1.621, 3.242], [6.602, 3.122, 3.233], [6.6, 4.639, 1.055], [4.384, 12.41, 5.352], [4.373, 1.618, 7.463], [6.614, 3.1, 7.471], [6.7, 4.728, 5.366], [4.389, 6.11, 0.981], [4.372, 7.75, 3.219], [6.702, 9.265, 3.325], [6.605, 10.868, 1.055], [4.376, 6.089, 5.431], [4.367, 7.738, 7.474], [6.6, 9.182, 7.392], [6.595, 10.898, 5.38], [0.085, 0.087, 9.623], [0.014, 1.591, 11.796], [2.174, 3.142, 11.81], [2.178, 4.639, 9.619], [0.0, 0.01, 13.93], [0.014, 1.59, 16.037], [2.162, 3.12, 16.021], [2.077, 4.73, 13.93], [0.0, 6.185, 9.632], [0.026, 7.649, 11.888], [2.086, 9.353, 11.795], [2.168, 10.872, 9.614], [0.018, 6.18, 13.926], [0.017, 7.653, 15.95], [2.17, 9.27, 16.033], [2.178, 10.899, 13.935], [4.3, 0.074, 9.636], [4.373, 1.621, 11.806], [6.602, 3.122, 11.797], [6.6, 4.639, 9.619], [4.384, 12.41, 13.916], [4.373, 1.618, 16.028], [6.614, 3.1, 16.035], [6.7, 4.728, 13.93], [4.389, 6.11, 9.545], [4.372, 7.75, 11.783], [6.702, 9.265, 11.889], [6.605, 10.868, 9.619], [4.376, 6.089, 13.995], [4.367, 7.738, 16.038], [6.6, 9.182, 15.956], [6.595, 10.898, 13.944], [0.009, 12.374, 18.183], [8.775, 1.586, 20.318], [2.191, 3.093, 20.296], [2.239, 4.742, 18.21], [0.01, 12.379, 22.43], [8.767, 1.587, 24.543], [2.194, 3.112, 24.569], [2.193, 4.7, 22.414], [8.775, 6.188, 18.173], [8.754, 7.762, 20.312], [2.202, 9.266, 20.305], [2.195, 10.821, 18.125], [8.774, 6.2, 22.455], [0.057, 7.821, 24.559], [2.221, 9.264, 24.543], [2.183, 10.829, 22.486], [4.377, 12.37, 18.189], [4.387, 1.589, 20.311], [6.581, 3.107, 20.3], [6.534, 4.734, 18.187], [4.38, 12.37, 22.436], [4.397, 1.591, 24.559], [6.583, 3.108, 24.573], [6.581, 4.691, 22.44], [4.387, 6.202, 18.174], [4.403, 7.72, 20.266], [6.565, 9.272, 20.318], [6.581, 10.851, 18.19], [4.388, 6.207, 22.451], [4.347, 7.774, 24.607], [6.578, 9.251, 24.559], [6.596, 10.857, 22.441], [0.009, 12.374, 26.672], [8.775, 1.586, 28.807], [2.191, 3.093, 28.785], [2.239, 4.742, 26.699], [0.01, 12.379, 30.919], [8.767, 1.587, 33.032], [2.194, 3.112, 33.058], [2.193, 4.7, 30.903], [8.775, 6.188, 26.661], [8.754, 7.762, 28.801], [2.202, 9.266, 28.794], [2.195, 10.821, 26.613], [8.774, 6.2, 30.944], [0.057, 7.821, 33.048], [2.221, 9.264, 33.032], [2.183, 10.829, 30.975], [4.377, 12.37, 26.678], [4.387, 1.589, 28.8], [6.581, 3.107, 28.789], [6.534, 4.734, 26.676], [4.38, 12.37, 30.925], [4.397, 1.591, 33.048], [6.583, 3.108, 33.062], [6.581, 4.691, 30.929], [4.387, 6.202, 26.662], [4.403, 7.72, 28.755], [6.565, 9.272, 28.807], [6.581, 10.851, 26.679], [4.388, 6.207, 30.94], [4.347, 7.774, 33.096], [6.578, 9.251, 33.048], [6.596, 10.857, 30.93]]}, "superlattice_after_relaxing": {"cell_A": [[8.777, 0.0, 0.0], [0.0, 12.412, 0.0], [0.0, 0.0, 34.106]], "symbols": ["In", "As", "In", "As", "In", "As", "In", "As", "In", "As", "In", "As", "Ga", "As", "In", "As", "In", "As", "In", "As", "In", "As", "In", "As", "In", "Sb", "In", "Sb", "In", "As", "In", "As", "In", "As", "In", "As", "In", "As", "In", "As", "In", "As", "In", "As", "Ga", "As", "In", "As", "In", "As", "In", "As", "In", "As", "In", "As", "In", "Sb", "In", "Sb", "In", "As", "In", "As", "Hg", "Se", "Cd", "Se", "Cd", "Se", "Hg", "Se", "Cd", "Se", "Hg", "Se", "Cd", "Se", "Mg", "Se", "Hg", "Se", "Cd", "Se", "Hg", "Se", "Cd", "Se", "Mg", "Se", "Cd", "Se", "Cd", "Se", "Cd", "Se", "Hg", "Se", "Cd", "Se", "Cd", "Se", "Hg", "Se", "Cd", "Se", "Hg", "Se", "Cd", "Se", "Mg", "Se", "Hg", "Se", "Cd", "Se", "Hg", "Se", "Cd", "Se", "Mg", "Se", "Cd", "Se", "Cd", "Se", "Cd", "Se"], "positions_A": [[0.098, 0.114, 1.118], [0.007, 1.696, 3.232], [2.174, 3.23, 3.316], [2.182, 4.759, 1.161], [-0.002, 0.117, 5.373], [0.014, 1.701, 7.482], [2.166, 3.227, 7.497], [2.078, 4.842, 5.414], [-0.025, 6.231, 1.234], [0.025, 7.781, 3.394], [2.079, 9.495, 3.222], [2.163, 10.916, 1.003], [0.014, 6.289, 5.404], [0.013, 7.769, 7.412], [2.173, 9.374, 7.485], [2.178, 11.005, 5.39], [4.277, 0.065, 1.216], [4.379, 1.731, 3.276], [6.601, 3.246, 3.248], [6.613, 4.689, 1.037], [4.386, 12.514, 5.376], [4.375, 1.726, 7.477], [6.612, 3.208, 7.489], [6.698, 4.837, 5.391], [4.424, 6.151, 1.042], [4.375, 7.885, 3.213], [6.71, 9.407, 3.326], [6.601, 10.938, 1.017], [4.378, 6.209, 5.427], [4.367, 7.841, 7.493], [6.596, 9.293, 7.428], [6.594, 11.002, 5.411], [0.084, 0.193, 9.628], [0.018, 1.702, 11.799], [2.176, 3.264, 11.842], [2.177, 4.754, 9.651], [0.002, 0.12, 13.931], [-0.004, 1.682, 16.046], [2.167, 3.172, 15.98], [2.08, 4.862, 13.961], [-0.001, 6.294, 9.639], [0.028, 7.759, 11.876], [2.086, 9.464, 11.806], [2.167, 10.98, 9.625], [0.008, 6.319, 13.922], [-0.005, 7.761, 15.919], [2.208, 9.253, 15.961], [2.178, 10.999, 13.956], [4.299, 0.177, 9.633], [4.37, 1.735, 11.784], [6.6, 3.229, 11.805], [6.599, 4.75, 9.634], [4.385, 12.498, 13.857], [4.391, 1.719, 15.938], [6.61, 3.188, 15.96], [6.694, 4.863, 13.919], [4.39, 6.223, 9.579], [4.371, 7.852, 11.834], [6.704, 9.369, 11.946], [6.603, 10.971, 9.667], [4.381, 6.249, 14.1], [4.388, 7.779, 16.226], [6.565, 9.268, 16.003], [6.597, 11.004, 14.006], [-0.007, 12.422, 17.997], [8.776, 1.453, 20.316], [2.193, 2.946, 20.296], [2.226, 4.643, 18.194], [0.014, 12.263, 22.427], [8.769, 1.478, 24.532], [2.199, 3.001, 24.54], [2.193, 4.59, 22.38], [8.774, 6.193, 18.026], [8.757, 7.646, 20.257], [2.197, 9.17, 20.28], [2.198, 10.797, 18.139], [8.778, 6.098, 22.419], [0.054, 7.698, 24.543], [2.204, 9.151, 24.538], [2.183, 10.707, 22.48], [4.394, 12.471, 17.905], [4.388, 1.448, 20.264], [6.582, 2.956, 20.309], [6.544, 4.639, 18.191], [4.377, 12.26, 22.404], [4.401, 1.474, 24.539], [6.585, 3.001, 24.55], [6.583, 4.585, 22.414], [4.384, 6.116, 18.239], [4.403, 7.622, 20.303], [6.571, 9.17, 20.278], [6.577, 10.794, 18.173], [4.386, 6.093, 22.473], [4.333, 7.669, 24.608], [6.573, 9.131, 24.514], [6.597, 10.741, 22.404], [0.014, 12.263, 26.658], [8.777, 1.465, 28.797], [2.195, 2.968, 28.76], [2.245, 4.624, 26.677], [0.016, 12.252, 30.904], [8.808, 1.527, 32.982], [2.182, 3.205, 33.24], [2.193, 4.552, 30.888], [8.781, 6.077, 26.66], [8.756, 7.632, 28.823], [2.203, 9.141, 28.775], [2.197, 10.704, 26.602], [8.788, 6.052, 30.959], [0.066, 7.698, 33.1], [2.197, 9.23, 33.079], [2.184, 10.699, 30.968], [4.376, 12.267, 26.674], [4.391, 1.46, 28.82], [6.584, 2.99, 28.765], [6.534, 4.623, 26.658], [4.38, 12.258, 30.969], [4.353, 1.526, 33.086], [6.591, 3.027, 33.107], [6.582, 4.558, 30.919], [4.387, 6.081, 26.633], [4.408, 7.602, 28.705], [6.571, 9.15, 28.729], [6.583, 10.742, 26.624], [4.377, 6.044, 30.847], [4.323, 7.692, 32.967], [6.578, 9.177, 32.997], [6.597, 10.739, 30.847]]}, "run_times": ["r²SCAN+rVV10 relaxation of a strained layer in VASP, 2 runs (32 atoms): 2,223 to 3,562 s each on 16 vCPUs (AMD EPYC).", "r²SCAN and HSE06 levels of a strained layer in VASP, 2 runs (32 atoms): 2,341 to 2,810 s each on 16 vCPUs (AMD EPYC, Intel Xeon).", "r²SCAN levels of a strained layer, without and with spin–orbit coupling, in VASP, 2 runs (32 atoms): 775 to 1,137 s each on 16 vCPUs (AMD EPYC).", "r²SCAN relaxation of the superlattice in VASP (128 atoms): 3,432 s on 60 vCPUs (AMD EPYC)."]}